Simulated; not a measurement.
{"step": "Cu(acac)2* → Cu(CH3C(O)CHC(CH2)O)(acac)* + H*", "covered_by": "CH3*, 10 in the cell, or 5.5 a nm²", "abbreviations": {"acac": "acetylacetonate, C5H7O2"}, "face": "θ-CuAl₂(001)", "about": "Part of a network of reactions for the thermal atomic layer deposition of CuAl2 on itself. The slab was cut from the crystal at rev-vdW-DF2's lattice (a = 6.044, c = 4.870 Å), and is 7.1 Å thick, with its lowest 55% of atoms held and Al outermost. In rev-vdW-DF2 it had the lowest surface energy of 29 endings of 9 low-index faces that aren't polar, each in its smallest cell, at chemical potentials midway between those of the film's equilibria with its two neighbouring solids. In rev-vdW-DF2's tests of this slab with Cl, CO and an adatom, a finer k-mesh than the energies' moved an energy of adsorption by up to 0.07 eV (5.8%), a wider cell (where the site was the same) by 0.02 eV (1.8%), and more held layers by 0.10 eV (8.0%), where the percentages are of those energies' mean size. The film is taken to be this form of the crystal, though it may grow in another, or be amorphous.", "method": "Plane-wave PAW DFT in our DFT code. rev-vdW-DF2 made the structures and vibrations, from starts that learned potentials proposed, and r²SCAN+rVV10, optB88-vdW and RPBE are single points on those structures. optB88-vdW is close kin to rev-vdW-DF2, so their agreement shows little. RPBE has no dispersion, so it binds large fragments too weakly, to the slab and to each other. A star marks what is adsorbed. Energies are electronic, with no zero-point energy unless they say so. PET-MAD ran with D3 dispersion. The slab is Al80Cu30, with its lowest 60 atoms held, in a cell of 1.83 nm² by 25 Å, with a dipole correction. Its k-mesh is 2×2 shifted for structures and 3×3 for energies, which are extrapolated from a Gaussian smearing of 0.2 eV. Each energy had a search for lower electronic states. rev-vdW-DF2's also tested for a magnet, and the other methods have spin only where it found one. In a bond or a structure the slab's atoms are marked (s) and the layer's (l), and z is from the slab's highest atom under the layer alone. Atoms count as bonded within 1.22 times the sum of their covalent radii plus 0.1 Å, and hollows of different stacking aren't told apart. Wavenumbers are with the slab held still, so by the reduced mass the stretch of a bond to one of its atoms is too low, by up to about half where that atom is much the lighter. The layer is held still too, so the stretch of a heavy atom's bond to one of its light atoms can be several times too low. The layer's copies are spectators, and whatever the equation names is added to them. Every structure has that same count, which stay whole on the slab but are arranged anew, and its energy is taken against the layer alone, as its own search arranged it, which needn't be the lowest way. What is added can squeeze the spectators into the rest of a small cell, which can cost more than on a wide face at this coverage. Only a metal atom that is added, bare or in a complex, may bond to spectators, and not if one of its ligands is their like. Any other bond to one counts as another species, and so as another step. Whether such a layer would form, or last at a process's temperature, isn't tested here. Each reactant and product is at its lowest found, in a cell of its own with the whole layer. But Cu(acac)2* was sought by landing the free molecule, so a lower form may lie behind a barrier. A path may pass through such a form, and the values still count from the given one.", "the_layer_alone_in_rev-vdW-DF2": {"copies_by_their_bonds": {"C to 1 Al": 10}, "it_rebuilds_the_face": "It moves atoms of the slab by up to about 0.9 Å."}, "search": "The learned potential PET-MAD began 18 scans and 40 guesses with the bonds half made, tried tops in 112 further arrangements of the spectators, and refined the lowest. A further search put DFT's top on the clean face among the spectators. DFT tried only the lowest few paths, and a lower one may exist. Moves between sites, of the spectators too, are taken to be faster than the step.", "known_errors": ["Against 15 barriers of small molecules on Ru, Rh, Ir and NiAl, derived from measurements (three are those of functionals that match molecular beams, one of them RPBE), the mean absolute error was 0.41 eV (46% of the mean size) in rev-vdW-DF2, 0.50 (55%) in r²SCAN+rVV10, 0.35 (39%) in optB88-vdW and 0.16 (18%) in RPBE. On average rev-vdW-DF2 put the 7 from the gas 0.56 eV (77%) too low, the 5 splittings on the surface 0.29 eV (31%) too low and the 3 recombinations 0.28 eV (22%) too high. In rev-vdW-DF2, 29 differences between them of over 0.2 eV (0.87 on average) were 58% off, and 86% had the right sign. So rev-vdW-DF2 missed our pass mark (0.2 eV and 25%, with differences under 50% off and 85% right in sign). RPBE met it. Trends between faces are barely tested. No measured case had a halogen, a precursor or a large ligand, or was on Mo or a silicide.", "In all 26 whole reactions that were checked against tabulated enthalpies (of metal halides, carbonyls and RuO₄), all four methods put the way from the gaseous precursor to the film too far uphill, by a mean 1.6 to 1.9 eV a molecule (47% to 57% of the mean size). Their spread doesn't show this error, and how it's shared among the steps is unknown.", "That check is of clean faces. Among spectators only two values were checked, water's binding among O on Ru and CO's barrier to burning among O on Rh (with 0.44 of a layer, against the measured 0.5), and the mean absolute error was 0.18 eV (20% of the mean size) in rev-vdW-DF2, 0.33 (37%) in r²SCAN+rVV10, 0.18 (21%) in optB88-vdW and 0.27 (30%) in RPBE. These are too few for a pass.", "A lower arrangement may exist. A fragment that is no step's reactant has seldom had such a start.", "Of 161 random states and tops on covered faces, a search twice as long from another seed found one lower by over 0.1 eV for 29 (18%), by 1.12 eV at most, and only a higher one for 25. It found one for 1 of the 2 that had none.", "In 14 random cases with no spin in the narrower cells, VASP's r²SCAN+rVV10 gave the saddles' heights over their two ends within 0.008 eV of this program's on average (1.0% of their mean size), and 0.04 eV at worst."], "outcome": "The top is a saddle that was converged on DFT's forces, with a negative curvature along its mode. DFT relaxations from its two sides gave the structures before and after it. Those could stop at 0.05 eV/Å, so either may be a shelf and no true minimum.", "top_above_the_reactants_eV": {"covered": {"rev-vdW-DF2": 0.99, "r²SCAN+rVV10": 1.08, "optB88-vdW": 1.01, "RPBE": 1.12, "range": "0.13 eV, 12% of their mean size (0.09 eV without RPBE)"}, "clean": {"rev-vdW-DF2": 1.11, "r²SCAN+rVV10": 1.38, "optB88-vdW": 1.16, "RPBE": 0.87}}, "top_above_the_free_molecule_eV": {"covered": {"rev-vdW-DF2": -2.43, "r²SCAN+rVV10": -2.63, "optB88-vdW": -2.7, "RPBE": 1.36, "range": "4.06 eV, 178% of their mean size (0.27 eV without RPBE)", "signs": "differ, but only by RPBE's"}, "clean": {"rev-vdW-DF2": -3.51, "r²SCAN+rVV10": -3.36, "optB88-vdW": -3.79, "RPBE": -1.34}}, "rise_of_the_top_from_the_clean_face_eV": {"rev-vdW-DF2": 1.07, "r²SCAN+rVV10": 0.73, "optB88-vdW": 1.09, "RPBE": 2.69, "range": "1.96 eV, 141% of their mean size (0.36 eV without RPBE)", "signs": "agree"}, "rates": {"about": "By transition-state theory, at kT/h over the highest in free energy of the top and the two sides, with no tunnelling, diffusion or count of equivalent paths. Where two fragments meet, a constant is per site, and is to be multiplied by both coverages. The adsorbate's atoms vibrate harmonically on a rigid slab, with imaginary modes and those under 50 cm⁻¹ raised to that, which understates the entropy of what is loosely bound. They leave out the layer's own vibrations and the entropy of its arrangements. The products apart have no energy here, so no rise to them is counted.", "°C": [200, 300, 400], "forward": {"rev-vdW-DF2_zero_point_change_to_the_top_eV": -0.16, "rev-vdW-DF2_prefactor_over_the_top_at_300_°C_per_s": "4.5e+12", "log10_rate_constant_per_s": {"rev-vdW-DF2": [3.8, 5.4, 6.5], "r²SCAN+rVV10": [2.8, 4.6, 5.8], "optB88-vdW": [3.5, 5.2, 6.3], "RPBE": [2.4, 4.2, 5.5], "range": [1.4, 1.2, 1.0], "range_without_RPBE": [1.0, 0.8, 0.7]}}, "from_the_gas": {"about": "Of an ideal gas that is trapped at every collision, and then either leaves or takes this step, on 15 sites a nm². It assumes a free way to where the path begins, which may be a ready hole in the layer, so the real chance may be orders of magnitude lower.", "collisions_per_site_and_s_at_10_Pa": [5000.0, 4500.0, 4200.0], "log10_chance_per_collision_if_the_way_in_is_free": {"rev-vdW-DF2": [0.0, 0.0, 0.0], "r²SCAN+rVV10": [0.0, 0.0, 0.0], "optB88-vdW": [0.0, 0.0, 0.0], "RPBE": [-22.0, -19.7, -18.0], "range": [22.0, 19.7, 18.0], "range_without_RPBE": [0.0, 0.0, 0.0]}}}, "in_rev-vdW-DF2": {"apart": {"Cu(acac)2*": "Cu to 3 Al and 1 Cu; C to 2 Al; O to 2 Al; C to 1 Al; O to 1 Al (×2)"}, "along_the_path": {"before": {"eV_against_the_top_on_the_structures_mesh": -0.82, "parting_C16–H19_Å": 1.11, "bonded": "Cu to 4 Al and 1 Cu; O to 1 Al (×4)"}, "top": {"eV_against_the_top_on_the_structures_mesh": 0.0, "parting_C16–H19_Å": 1.63, "bonded": "Cu to 4 Al and 1 Cu; O to 1 Al (×4); H to 1 Al"}, "after": {"eV_against_the_top_on_the_structures_mesh": -0.47, "parting_C16–H19_Å": 2.83, "bonded": "Cu to 4 Al and 1 Cu; O to 1 Al (×4); H to 1 Al"}}, "at_the_top": {"bonds_to_the_slab_Å": {"Cu1–Cu(s)": [2.37], "Cu1–Al(s)": [2.5, 2.54, 2.58, 2.87], "O7–Al(s)": [1.93], "O15–Al(s)": [1.82], "H19–Al(s)": [1.76], "O21–Al(s)": [1.77], "O29–Al(s)": [1.88]}, "own_bonds_Å": {"C2–C6": 1.49, "Cu1–O7": 2.07, "C6–O7": 1.31, "C6–C8": 1.39, "C8–C10": 1.4, "C10–C11": 1.5, "C10–O15": 1.29, "C16–C20": 1.4, "C20–O21": 1.35, "C20–C22": 1.44, "C22–C24": 1.37, "C24–C25": 1.5, "Cu1–O29": 2.09, "C24–O29": 1.36}, "bader_charge_e": -3.05, "bader_charges_e": {"Cu1": -0.09, "C2": 0.01, "C6": 0.66, "O7": -1.31, "C8": -0.02, "C10": 0.76, "C11": 0.02, "O15": -1.36, "C16": -0.06, "C20": 0.55, "O21": -1.37, "C22": -0.04, "C24": 0.55, "C25": 0.03, "O29": -1.33}, "work_function_eV": {"the_layer_alone": 4.52, "with_it": 3.74}, "wavenumbers_cm-1": "981i 66 82 84 93 113 120 122 135 145 163 170 174 185 194 198 201 203 210 232 238 253 274 290 335 371 389 446 449 498 505 515 533 606 607 625 636 654 751 794 812 887 912 935 940 941 990 1004 1006 1008 1009 1015 1036 1125 1147 1193 1254 1283 1301 1341 1344 1348 1355 1358 1395 1410 1411 1422 1423 1433 1470 1472 1536 1552 2914 2926 2947 2987 3003 3017 3020 3046 3051 3063 3073 3106 3113", "to_the_nearest_spectators_Å": ["H28–H(l) 2.16", "H12–H(l) 2.23", "C10–H(l) 2.23"], "structure_Å": "Cu1 0.00 0.00 0.86; C2 -0.16 -1.10 3.77; H3 0.90 -1.18 3.48; H4 -0.27 -1.34 4.83; H5 -0.46 -0.04 3.61; C6 -1.00 -1.96 2.89; O7 -0.89 -1.72 1.61; C8 -1.83 -2.93 3.46; H9 -1.73 -3.05 4.54; C10 -2.82 -3.72 2.85; C11 -3.59 -4.67 3.71; H12 -3.96 -5.51 3.12; H13 -4.48 -4.15 4.13; H14 -2.98 -5.03 4.55; O15 -3.13 -3.60 1.61; C16 4.41 -1.77 2.35; H17 5.05 -1.56 3.21; H18 4.33 -2.82 2.06; H19 5.62 -1.55 1.28; C20 3.29 -0.95 2.15; O21 2.29 -1.32 1.32; C22 3.10 0.25 2.92; H23 3.75 0.35 3.79; C24 2.13 1.22 2.79; C25 1.85 2.18 3.90; H26 2.59 2.07 4.71; H27 0.85 1.98 4.32; H28 1.84 3.22 3.55; O29 1.33 1.37 1.71; Cu(s) 0.27 -0.13 -1.50; Al(s) -1.50 1.40 -0.56; Al(s) 1.59 1.72 -0.12; Al(s) -1.32 -1.92 -0.26; Al(s) 2.14 -1.40 -0.45; Al(s) -3.39 -4.08 -0.13; Al(s) 6.42 -1.70 -0.28; H(l) 3.06 4.35 2.18; H(l) -6.07 -5.50 2.41; H(l) -1.35 -5.31 2.29"}}, "notes": ["In RPBE the reactant lies above the free molecule at this structure, so barriers and rates from that state mean little there."], "doubts": ["The barrier to getting through the layer from the gas has no estimate here, and may be what limits this step.", "Some of these results are doubtful; see the notes after them."], "notes_on_the_results": {"doubts": ["Cu(acac)2* is 0.10 eV higher in rev-vdW-DF2 in the lowest pose found with no bond past the usual limit.", "In rev-vdW-DF2 1 of 6 starts of Cu(acac)2* didn't stay as they were. The lowest of those became Cu(acac)* + acac*, 0.20 eV below the given state, which may be short-lived.", "Cu(acac)2* on the clean face moves an atom of the slab by 0.89 Å, so it doesn't simply lie on the face as that was cut.", "On PET-MAD 29 of 64 starts of Cu(acac)2* on the clean face broke up, so it may split as it lands. Its state is only the lowest that stayed whole.", "The top, with the layer, moves an atom of the slab by about 0.77 Å, so it doesn't simply lie on the face as that was cut."]}, "run_times": ["a search for a fragment's layers with the learned potential PET-MAD (210 atoms): 7,570 s on 16 vCPUs (AMD EPYC).", "anneals by molecular dynamics, and relaxations with a learned potential, and not DFT (150 atoms): 163 s on one shared H100.", "relaxations with a learned potential, and not DFT (150 atoms): 1 s on one shared H100.", "rev-vdW-DF2 relaxation of a slab in our DFT code, 5 runs (150 atoms): 147 to 363 s each on 16 vCPUs (AMD EPYC, Intel Xeon).", "rev-vdW-DF2 single point on a slab in our DFT code, with a search for lower electronic states, 4 runs (150 to 179 atoms): 43 to 262 s each on 16 vCPUs (AMD EPYC).", "a search for a fragment's poses with the learned potential PET-MAD (139 atoms): 1,261 s on 16 vCPUs (AMD EPYC).", "a search for a step's saddles with the learned potential PET-MAD, 3 runs (139 to 179 atoms): 1,483 to 4,355 s each on 16 vCPUs (AMD EPYC, Intel Xeon).", "a search for a fragment's poses among spectators with the learned potential PET-MAD (179 atoms): 2,912 s on 16 vCPUs (Intel Xeon).", "rev-vdW-DF2 search for a saddle and its ends in our DFT code, with the learned potential PET-MAD choosing the steps, 3 runs (179 atoms): 1,208 to 2,748 s each on 16 vCPUs (AMD EPYC, Intel Xeon).", "r²SCAN+rVV10 single point on a slab in our DFT code, with a search for lower electronic states, 2 runs (150 to 179 atoms): 240 to 486 s each on 16 vCPUs (AMD EPYC, Intel Xeon).", "optB88-vdW single point on a slab in our DFT code, with a search for lower electronic states, 2 runs (150 to 179 atoms): 79 to 162 s each on 16 vCPUs (AMD EPYC, Intel Xeon).", "RPBE single point on a slab in our DFT code, with a search for lower electronic states, 2 runs (150 to 179 atoms): 156 to 232 s each on 16 vCPUs (Intel Xeon).", "rev-vdW-DF2 force constants of an adsorbate by finite differences in our DFT code, 5 runs (179 atoms): 725 to 3,128 s each on 16 vCPUs (AMD EPYC, Intel Xeon)."]}